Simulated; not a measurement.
{"formula": "AgMgNiCl6", "space_group": "C2/c", "property": "electric field gradients and quadrupole couplings", "method": {"name": "r²SCAN+U (U = 2.4 eV on Ni)", "program": "our DFT code", "known_error": "In our tests on 74 crystals, none a known magnet or with a U, 83 quadrupole couplings lay typically 10% from the measured ones, but small ones can be far off, and in four salts with nearly degenerate d orbitals Fe's Mössbauer splittings were mostly 1.6 to 3 times too large."}, "notes": ["The gradients are for atoms at rest. Vzz is the tensor's principal value of largest size. A coupling is the size of eQVzz/h, for the isotope's tabulated quadrupole moment Q (Stone, IAEA, INDC(NDS)-0833, 2021). A site's number counts its element's sites in the structure's order.", "The gradient at Ni is less sure than the known error says. In our repeats of gradients over 0.3 × 10²¹ V/m² that passed our other checks, our DFT code's and VASP's sizes differed by over a quarter at 17 of 48 sites of Ni and 12 of 44 of Ir, against 4% of all others.", "The gradients are those of the magnetic state, whose order, uneven filling of the orbitals or slight distortion can give a site a gradient or an asymmetry that the structure's symmetry forbids. Where it makes a site's atoms differ, the largest is given. An NQR line leaves out the hyperfine field of that order, which would split it.", "The remaining notes are on the crystal's structure and ground state.", "r²SCAN+U can choose the wrong magnetic order, or give one to a crystal that really has none."], "caution": "Some of these results are doubtful; see the notes after them.", "structure": {"cell": {"a": 6.14, "b": 10.954, "c": 11.529, "beta": 92.05}, "sites": [["Ag", "4a", 0, 0, 0], ["Mg", "4e", 0, 0.3145, 0.25], ["Ni", "4e", 0, 0.6509, 0.25], ["Cl", "8f", 0.1577, 0.4912, 0.3692], ["Cl", "8f", 0.1774, 0.198, 0.8638], ["Cl", "8f", 0.1883, 0.1539, 0.3739]], "relaxed_in": "r²SCAN+U (U = 2.4 eV on Ni)", "starting_structure": "a calculated one from the Alexandria database"}, "values": {"sites": {"Ag": {"Vzz_1e21_V_per_m2": -8.73, "asymmetry": 0.26}, "Mg": {"Vzz_1e21_V_per_m2": -1.27, "asymmetry": 0.19, "isotope": "25Mg", "quadrupole_coupling_size_MHz": 6.12, "highest_NQR_line_MHz": 1.82}, "Ni": {"Vzz_1e21_V_per_m2": 2.77, "asymmetry": 0.1, "isotope": "61Ni", "quadrupole_coupling_size_MHz": 10.9, "highest_NQR_line_MHz": 5.44}, "Cl1": {"Vzz_1e21_V_per_m2": 15.0, "asymmetry": 0.85, "Vzz_axis": "at 37° to its shortest bond (to Ni)", "isotope": "35Cl", "quadrupole_coupling_size_MHz": 29.6, "highest_NQR_line_MHz": 16.5}, "Cl2": {"Vzz_1e21_V_per_m2": -11.2, "asymmetry": 0.76, "Vzz_axis": "at 86° to its shortest bond (to Ni)", "isotope": "35Cl", "quadrupole_coupling_size_MHz": 22.2, "highest_NQR_line_MHz": 12.1}, "Cl3": {"Vzz_1e21_V_per_m2": 16.4, "asymmetry": 0.69, "Vzz_axis": "at 31° to its shortest bond (to Ni)", "isotope": "35Cl", "quadrupole_coupling_size_MHz": 32.3, "highest_NQR_line_MHz": 17.4}}}, "ground_state": {"method": "r²SCAN+U", "program": "our DFT code", "energy_above_hull_meV_per_atom": 59, "magnetic_order": "ferrimagnetic"}, "notes_on_the_results": {"notes": ["By Löwdin's projections, Cl1's p orbital along the axis of Vzz holds 1.72 electrons, and the two across it 1.93 each on average; Cl2's p orbital along the axis of Vzz holds 1.97 electrons, and the two across it 1.84 each on average; Cl3's p orbital along the axis of Vzz holds 1.70 electrons, and the two across it 1.93 each on average. These counts move charge from anions to cations, so they compare only between sites with like neighbours, and to about 0.03 electron. In our tests such counts followed large changes of a gradient, but not always those of about 10%.", "At Ag, Mg and Ni, a coarser mesh of k-points may change the gradient by up to a quarter, or by 0.04 × 10²¹ V/m² where it is small.", "Where the asymmetry is near 1, Vzz's sign and axis say little.", "The remaining notes are on the crystal's structure and ground state.", "The crystal's relaxation began in space group P-31c with 18 atoms in the primitive cell, and didn't keep that symmetry.", "The electrons with a U may settle in several states, and this is the lowest that a search found in this cell.", "The crystal comes out as a metal with its U, which suits insulators: a U favours moments, and an order of charges or orbitals that would open a gap can be missed."]}, "run_times": {"this_property": ["Our DFT code, r²SCAN+U single point with electric field gradients, 2 runs (36 atoms, spin-polarised): 2.3 min (72 k-points) and 5.4 min (144 k-points) on 16 vCPUs (Intel Xeon).", "Our DFT code, r²SCAN+U single point (36 atoms, 128 k-points, spin-polarised): 4.6 min on 16 vCPUs (Intel Xeon).", "Together these used 3.3 vCPU-hours."]}}